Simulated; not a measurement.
{"formula": "HfZr2Ge2", "space_group": "P4/mbm", "property": "plasma frequency and Fermi velocity", "method": {"name": "r²SCAN", "program": "The DFT code and BoltzTraP2 26.3.1", "known_error": "In our tests on 28 metals, its plasma frequencies missed the measured ones by 13% in the median and were mostly too high, most of all in the magnets Fe and FeSn, at 1.7 and 2.6 times the measured."}, "notes": ["BoltzTraP2 interpolated the bands from 120 irreducible k-points. The sums over the Fermi surface are at 300 K, without spin–orbit coupling. The plasma frequency is Drude's, unscreened. All electrons are taken to have one mean free path λ, which isn't calculated. Correlations that make electrons heavier are left out."], "structure": {"cell": {"a": 7.166, "c": 3.75}, "sites": [["Hf", "2a", 0, 0, 0], ["Zr", "4h", 0.17, 0.67, 0.5], ["Ge", "4g", 0.3696, 0.8696, 0]], "relaxed_in": "r²SCAN", "starting_structure": "a calculated one from the Alexandria database"}, "values": {"plasma_frequency_eV": 3.19, "rms_fermi_velocity_1e5_m_per_s": 3.19, "resistivity_times_mean_free_path_1e-16_ohm_m2": 16.0, "lowest_plasma_frequency_eV": 2.99, "highest_plasma_frequency_eV": 3.56, "resistivity_times_mean_free_path_along_best_axis_1e-16_ohm_m2": 12.8, "resistivity_times_mean_free_path_along_worst_axis_1e-16_ohm_m2": 18.2}, "ground_state": {"method": "r²SCAN", "program": "dft", "energy_above_hull_meV_per_atom": 0, "magnetic_order": "none"}, "notes_on_the_results": {"notes": ["The plasma frequency is 2.99 eV in the ab plane and 3.56 along c, with a root mean square of 3.19. On their own k-mesh, these sums have 0.74 states per eV and atom at the Fermi level.", "The resistivity times λ is 18.2 × 10⁻¹⁶ Ω m² in the ab plane and 12.8 along c, with a harmonic mean of 16.0."]}, "run_times": {"this_property": ["r²SCAN single point with band energies (10 atoms, 224 k-points, bands at 54 k-points): 20 s on 4 vCPUs (AMD EPYC).", "r²SCAN single point with band energies, 2 runs (10 atoms, 224 k-points): 12 s (bands at 120 k-points) and 20 s (bands at 320 k-points) on 16 vCPUs (AMD EPYC).", "BoltzTraP2, band interpolation and Boltzmann transport, 2 runs (10 atoms): 2 s (5 bands, 54 irreducible k-points) and 3 s (7 bands, 120 irreducible k-points) on 4 vCPUs (Intel Xeon).", "Together these used 10 vCPU-minutes."]}}